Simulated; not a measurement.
{"formula": "Cs2Co3F8", "space_group": "C2/m", "property": "orbital make-up of the electronic states", "method": {"name": "r²SCAN+U (U = 2.3 eV on Co), with Löwdin's projections of the states", "program": "our DFT code", "known_error": "In our tests on eleven compounds of Cr to Ni, VASP's U, which acts on other orbitals than our DFT code's, gave the d states 1 to 9 points more of the valence edge, in one made the lowest empty state another band's, and moved the d states' centre up by up to 0.4 eV and the anion's p down by up to 0.6 in the five where those were compared, while another choice of orbitals often changes a share by 10 to 60% of itself."}, "notes": ["Our DFT code projects the states on free atoms' orbitals, made orthogonal by Löwdin's method, and our own script averages over energy, so counts and shares are approximate.", "A shell's centre is the mean energy of the middle 80% of its filled states, over all its element's atoms, and its marks are the means around their 10% and 90% points. Its count includes its share of the bonds, so a formally empty shell has one too.", "What a shell has below the lowest energy that is counted, as in the 2s bands of N, O and F, is left out, so its count can be short.", "Energies are from the valence-band top, and states are counted down to −12 eV, or −17 for Cs 5p. A shell may have gaps between its marks, so its centre is a mean and needn't be a level. Weight in a distant band can pull a mark far out, and the centre too.", "The U lowers the filled states of the shell that it acts on and raises the empty ones, so these figures depend on its size.", "The shares of the highest filled and the lowest empty state are means over any states that are degenerate with them. Those within 0.3 eV can differ, since a flatter band nearby can outweigh that state.", "The rest of the states lies in shells that aren't named, such as most elements' outer s, or in no orbital, as between the atoms. Most metals' empty p shells aren't projected on, so their neighbours' counts and shares take in part of that weight.", "The empty d shell of Cs isn't projected on, so the other atoms' shares take in part of that weight.", "These states are calculated without spin–orbit coupling, which would split Cs 5p.", "The remaining notes are on the crystal's structure and ground state.", "In our tests on five chlorides and bromides, the gap in r²SCAN with a U was up to 1.5 eV too narrow. We have tested no fluoride, whose gap may be several eV too narrow.", "r²SCAN+U can choose the wrong magnetic order, or give one to a crystal that really has none."], "caution": "The crystal's structure or ground state is in some doubt; see the notes after the results.", "values": {"filled_shells": {"Cs 5p": {"electrons_per_atom": 6.0, "centre_eV": -6.99, "lower_mark_eV": -7.5, "upper_mark_eV": -5.4}, "Co 3d": {"electrons_per_atom": 7.1, "centre_eV": -2.4, "lower_mark_eV": -5.4, "upper_mark_eV": -0.4}, "F 2p": {"electrons_per_atom": 5.8, "centre_eV": -3.89, "lower_mark_eV": -5.6, "upper_mark_eV": -2.0}}, "shares_within_0.3_eV_of_the_valence_band_top_percent": {"Co 3d": 82, "F 2p": 17, "the rest": 1}, "shares_within_0.3_eV_of_the_conduction_band_bottom_percent": {"Co 3d": 96, "F 2p": 3, "the rest": 2}, "shares_of_the_highest_filled_state_percent": {"Co 3d": 77, "F 2p": 22, "the rest": 1}, "shares_of_the_lowest_empty_state_percent": {"Co 3d": 96, "F 2p": 2, "the rest": 1}, "other_spins_edge_below_the_valence_band_top_eV": 0.7, "other_spins_edge_above_the_conduction_band_bottom_eV": 0.2, "top_and_bottom_have_opposite_spins": false}, "structure": {"cell": {"a": 13.778, "b": 6.407, "c": 5.502, "beta": 107.98}, "sites": [["Cs", "4i", 0.2757, 0, 0.8171], ["Co", "2a", 0, 0, 0], ["Co", "4h", 0, 0.254, 0.5], ["F", "4i", 0.0812, 0, 0.4], ["F", "4i", 0.4074, 0, 0.5128], ["F", "8j", 0.0786, 0.2179, 0.8746]], "relaxed_in": "r²SCAN+U (U = 2.3 eV on Co)", "starting_structure": "a calculated one from the Alexandria database"}, "ground_state": {"method": "r²SCAN+U", "program": "our DFT code", "energy_above_hull_meV_per_atom": 44, "magnetic_order": "ferromagnetic", "kind_of_order_is_decided_in_this_method": false}, "notes_on_the_results": {"notes": ["The highest energy at which Cs 5p holds most of the states is −6.65 eV, and the next band begins 0.60 eV above that.", "The remaining notes are on the crystal's structure and ground state.", "The magnetic order is undecided, since the lowest states are too close to rank with confidence.", "The electrons with a U may settle in several states, and this is the lowest that a search found in this cell."]}, "run_times": {"this_property": ["Our DFT code, r²SCAN+U single point with density of states (13 atoms, 5×5×5 k-mesh, 1,100-point k-mesh for the density of states, spin-polarised): 2.7 min on 16 vCPUs (Intel Xeon)."]}}